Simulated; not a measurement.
{"formula": "K4Rh3IrSe8", "space_group": "R-3m", "property": "orbital make-up of the electronic states", "method": {"name": "r²SCAN, with Löwdin's projections of the states", "program": "our DFT code", "known_error": "In our tests on 61 crystals, our DFT code and VASP agreed within 0.05 eV on a centre and 1 point on a share nine times in ten, but another choice of orbitals often changes a share by 10 to 60% of itself, and typically moves a centre by 0.1 eV, or by 0.3 for an early metal's d and 0.7 for a metal's p."}, "notes": ["Our DFT code projects the states on free atoms' orbitals, made orthogonal by Löwdin's method, and our own script averages over energy, so counts and shares are approximate.", "A shell's centre is the mean energy of the middle 80% of its filled states, over all its element's atoms, and its marks are the means around their 10% and 90% points. Its count includes its share of the bonds, so a formally empty shell has one too.", "Energies are from the valence-band top, and states are counted down to −12 eV, or −17 for K 3p and Se 4p. A shell may have gaps between its marks, so its centre is a mean and needn't be a level. Weight in a distant band can pull a mark far out, and the centre too.", "The shares of the highest filled and the lowest empty state are means over any states that are degenerate with them. Those within 0.3 eV can differ, since a flatter band nearby can outweigh that state.", "The rest of the states lies in shells that aren't named, such as most elements' outer s, or in no orbital, as between the atoms. Most metals' empty p shells aren't projected on, so their neighbours' counts and shares take in part of that weight.", "These states are calculated without spin–orbit coupling, which would split Ir 5d and Se 4p."], "values": {"filled_shells": {"K 3p": {"electrons_per_atom": 6.0, "centre_eV": -14.52, "lower_mark_eV": -14.8, "upper_mark_eV": -14.1}, "Rh 4d": {"electrons_per_atom": 8.0, "centre_eV": -2.22, "lower_mark_eV": -4.5, "upper_mark_eV": -0.7}, "Ir 5d": {"electrons_per_atom": 7.7, "centre_eV": -2.28, "lower_mark_eV": -4.8, "upper_mark_eV": -0.4}, "Se 4p": {"electrons_per_atom": 4.6, "centre_eV": -3.09, "lower_mark_eV": -5.1, "upper_mark_eV": -0.6}}, "shares_within_0.3_eV_of_the_valence_band_top_percent": {"Se 4p": 47, "Ir 5d": 26, "Rh 4d": 23, "the rest": 4}, "shares_within_0.3_eV_of_the_conduction_band_bottom_percent": {"Rh 4d": 43, "Se 4p": 31, "Ir 5d": 2, "the rest": 24}, "shares_of_the_highest_filled_state_percent": {"Se 4p": 47, "Rh 4d": 32, "Ir 5d": 19, "the rest": 2}, "shares_of_the_lowest_empty_state_percent": {"Rh 4d": 47, "Se 4p": 25, "the rest": 28}}, "structure": {"cell": {"a": 7.717, "c": 21.282}, "sites": [["K", "3a", 0, 0, 0], ["K", "9e", 0.5, 0, 0], ["Rh", "9d", 0.5, 0, 0.5], ["Ir", "3b", 0, 0, 0.5], ["Se", "6c", 0, 0, 0.2237], ["Se", "18h", 0.1665, 0.8335, 0.5567]], "relaxed_in": "r²SCAN", "starting_structure": "a calculated one from the Alexandria database"}, "ground_state": {"method": "r²SCAN", "program": "our DFT code", "energy_above_hull_meV_per_atom": 2, "magnetic_order": "none"}, "notes_on_the_results": {"notes": ["The highest energy at which K 3p holds most of the states is −14.24 eV, with no empty range between that and the next filled states.", "The remaining notes are on the crystal's structure and ground state.", "At its size, the gap in r²SCAN is typically 20 to 40% too narrow, by our tests, and can be under half the real one."]}, "run_times": {"this_property": ["Our DFT code, r²SCAN single point with density of states (16 atoms, 4×4×4 k-mesh, 9×9×9 k-mesh for the density of states): 18 s on 16 vCPUs (AMD EPYC)."]}}